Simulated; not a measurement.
{"material": "amorphous B₄₂H₂₃Si₂₃N₁₂ at 1.703 g/cm³", "nominal_atomic_percent": {"B": 42.0, "H": 23.0, "N": 12.0, "Si": 23.0}, "how_its_cells_were_made": "Learned potentials (NEPs) cooled 6 melts of about 118 atoms (starting temperature 2500 to 2800 K) at 5.4 to 24 K/ps, at the stated density. Of several coolings of each, the amorphous one of lowest energy was annealed by the learned potential PET-MAD. The amorphous ones were 6 from NEP89. VASP, in r²SCAN+rVV10 without spin, then relaxed each glass's atoms at 0 K. Springs hindered gas molecules from forming while it was hot. The density is an input. So fast a quench leaves far more dangling bonds than a real film has, and the composition may really crystallise or unmix.", "cell": "Number 4 of 6. One cell's values scatter about the glass's.", "atoms_in_the_cell": {"B": 49, "H": 27, "N": 14, "Si": 27}, "structure": {"method": "A learned potential's quench, last relaxed in r²SCAN+rVV10 by our DFT code.", "cubic_cell_side_angstrom": 11.38, "positions_angstrom": {"B": [[8.28, 10.95, 8.31], [0.12, 10.76, 4.67], [10.4, 7.23, 3.18], [9.59, 5.91, 4.07], [2.52, 9.9, 0.26], [10.93, 6.63, 1.48], [9.01, 4.16, 1.14], [2.13, 10.11, 9.97], [9.93, 10.2, 8.17], [9.68, 7.15, 0.28], [9.67, 5.33, 11.34], [4.29, 8.25, 10.07], [2.56, 8.48, 10.58], [10.4, 8.3, 10.49], [4.91, 9.74, 9.24], [9.27, 0.08, 6.98], [7.42, 0.13, 6.91], [3.13, 9.08, 8.94], [5.28, 9.53, 11.01], [9.29, 7.34, 7.9], [8.35, 6.48, 10.88], [8.02, 5.6, 3.38], [3.04, 11.38, 10.81], [6.98, 6.25, 0.59], [8.62, 7.29, 3.41], [9.06, 7.32, 9.61], [11.14, 4.31, 7.78], [10.98, 5.62, 2.94], [4.38, 7.65, 6.29], [4.11, 10.5, 0.51], [2.13, 3.65, 7.2], [10.57, 4.8, 1.48], [4.47, 2.83, 7.13], [4.21, 5.2, 7.11], [8.02, 7.62, 0.9], [0.58, 1.27, 4.71], [7.23, 6.68, 2.29], [9.45, 4.54, 2.88], [2.86, 8.52, 4.42], [4.76, 11.13, 10.39], [3.52, 10.82, 9.21], [3.87, 8.74, 0.37], [7.89, 4.87, 0.03], [6.39, 6.47, 6.96], [6.56, 1.53, 7.09], [9.55, 7.88, 1.85], [7.43, 4.9, 1.76], [9.93, 8.63, 8.91], [6.55, 4.05, 7.19]], "H": [[7.36, 11.2, 5.74], [3.25, 0.37, 8.42], [9.06, 2.98, 0.95], [3.39, 7.81, 3.61], [0.19, 5.38, 8.14], [7.57, 2.06, 3.1], [7.29, 5.23, 4.25], [10.36, 5.02, 10.42], [6.18, 7.07, 2.7], [1.62, 1.51, 4.17], [0.94, 10.23, 9.64], [11.13, 8.03, 3.82], [5.48, 0.68, 10.3], [4.36, 11.0, 1.61], [2.49, 6.89, 5.75], [0.64, 5.28, 3.44], [4.75, 7.18, 9.83], [5.87, 6.45, 0.24], [7.35, 4.1, 10.68], [6.58, 4.12, 2.05], [10.39, 4.7, 5.5], [2.16, 5.75, 7.39], [9.5, 3.51, 3.48], [0.06, 4.03, 1.21], [7.22, 1.8, 10.29], [2.59, 1.08, 11.02], [3.97, 8.03, 1.31]], "N": [[4.9, 6.46, 6.86], [5.14, 1.56, 7.03], [2.77, 4.97, 7.22], [3.06, 11.22, 5.81], [9.7, 4.13, 7.82], [2.91, 7.81, 5.88], [9.89, 1.48, 7.03], [9.76, 5.5, 5.5], [0.69, 3.37, 7.23], [3.06, 2.57, 7.08], [1.01, 0.53, 7.51], [7.26, 2.8, 7.25], [5.1, 4.07, 7.2], [7.22, 5.32, 7.1]], "Si": [[0.75, 7.71, 0.03], [11.34, 0.05, 8.83], [3.95, 10.33, 4.56], [1.14, 9.32, 3.76], [1.92, 8.7, 7.24], [8.41, 1.11, 9.72], [5.05, 0.37, 3.02], [10.6, 0.82, 3.41], [1.4, 10.77, 6.21], [7.99, 8.82, 4.66], [6.48, 9.88, 7.92], [5.61, 9.21, 5.79], [8.99, 5.55, 7.06], [10.88, 8.34, 7.12], [8.33, 0.81, 2.83], [0.17, 1.8, 6.58], [10.12, 9.44, 0.74], [11.07, 0.31, 1.16], [6.94, 10.3, 2.94], [10.75, 1.64, 10.56], [9.94, 10.03, 5.71], [8.89, 2.62, 7.84], [8.6, 11.36, 0.58], [7.56, 8.07, 6.98], [7.08, 9.4, 0.68], [1.01, 9.74, 1.5], [3.55, 0.95, 6.93]]}}, "density": {"method": "It's an input.", "g_per_cm3": 1.7}, "pressure": {"method": "The static pressure at that density, in r²SCAN+rVV10 by our DFT code.", "known_error": "It was within 1.5 GPa of VASP's in 19 films. It depends on the quench, and isn't a prediction of a deposited film's stress.", "gpa": -1.1}, "thermal_conductivity": {"method": "Calculated by the harmonic theory of Allen and Feldman, in r²SCAN+rVV10 without spin, by our plane-wave PAW DFT code. That relaxed the cell's atoms again at its volume, to 0.003 eV/Å, and found its force constants by perturbation theory, at 500 eV and the k-point (¼, ¼, ¼). They were interpolated to 4×4×4 wavevectors. The long-ranged forces of the Born charges are left out in this cell, and the levels there are smeared by 0.05 eV. A mode's diffusivity sums its couplings to the others by the heat flux, and we gave that sum's delta function a Gaussian's standard deviation of 1.8 meV, which is four spacings of the lower half of the modes. The modes have Bose–Einstein statistics, and the structure is frozen at every temperature. Anharmonicity, the long free paths of sound waves, any electrons' heat and a film's interfaces are left out.", "known_error": "It failed its check, and can read far too low. For 17 films of silicon nitride, silicon and carbon at room temperature, it gave a median 0.7 of the measured value, and 0.4 to 1.0 for eight in ten. It told them apart no better than one constant does. Hydrogenated silicon came out at a third of the measured value, and a bulk diamond-like carbon at under a tenth. Three carbon films read 0.8 to 1.5 at room temperature, and 0.4 to 0.9 at 100 K.", "at_300_k_w_per_m_k": 0.542, "along_x_y_and_z_at_300_k_w_per_m_k": [0.706, 0.45, 0.471], "by_temperature_w_per_m_k": {"100 K": 0.275, "150 K": 0.383, "200 K": 0.456, "250 K": 0.506, "300 K": 0.542, "400 K": 0.588, "500 K": 0.615, "600 K": 0.632}, "notes_on_the_results": {"cautions": ["Its response to a field was very uneven, or off by over 10% by the program's estimate, so it was run again without the field."]}}, "run_times": ["r²SCAN+rVV10 relaxation, perturbation theory with a field and Allen–Feldman sums in our DFT code (117 atoms): 764 s on 16 vCPUs (AMD EPYC).", "r²SCAN+rVV10 relaxation, perturbation theory and Allen–Feldman sums in our DFT code (117 atoms): 562 s on 16 vCPUs (AMD EPYC)."]}